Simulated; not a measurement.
{"formula": "ScCoNi2C", "space_group": "P4/mmm", "property": "Bader charges", "method": {"name": "r²SCAN, with Bader's analysis of the density", "program": "our DFT code", "known_error": "In our tests on over 100 crystals, our DFT code's and VASP's mean charges of an element differed by 0.01 e in the median, and by about 0.3 e at most, in perchlorates, where our DFT code's match a calculation with all the electrons."}, "notes": ["A Bader charge is not an oxidation state: in a salt it's usually smaller, and in an alloy it also counts how the atoms share the space.", "Our own script averages the atoms' charges, and gives any maximum of the density on a bond between two like atoms of a non-metal or metalloid to those atoms.", "Electrons between the atoms, as in an electride, count as an atom's unless the density has a maximum there.", "The remaining notes are on the crystal's structure and ground state.", "r²SCAN puts the magnetic metals Cr, Fe and Co too low in energy beside many of their compounds, so one that has been made can seem unstable, most of all where that element is among its competing phases.", "r²SCAN can give a metal moments that are too large, or that the real one lacks, and can choose the wrong order."], "structure": {"cell": {"a": 3.853, "c": 3.819}, "sites": [["Sc", "1a", 0, 0, 0], ["Co", "1c", 0.5, 0.5, 0], ["Ni", "2e", 0, 0.5, 0.5], ["C", "1d", 0.5, 0.5, 0.5]], "relaxed_in": "r²SCAN", "starting_structure": "a calculated one from the Alexandria database"}, "values": {"mean_charges_e": {"Sc": 1.59, "Co": -0.02, "Ni": -0.17, "C": -1.23}, "mean_basin_volumes_Å3": {"Sc": 10.0, "Co": 12.6, "Ni": 12.7, "C": 8.7}}, "ground_state": {"method": "r²SCAN", "program": "our DFT code", "energy_above_hull_meV_per_atom": 83, "magnetic_order": "ferromagnetic"}, "run_times": {"this_property": ["Our DFT code, r²SCAN single point with Bader charges (5 atoms, 1,458 k-points, spin-polarised): 72 s on 4 vCPUs (Intel Xeon)."]}}